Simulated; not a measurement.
{"formula": "CoSi", "space_group": "P2_13", "property": "relaxed structure and ground state", "method": {"name": "vdW-DF3-opt2", "program": "VASP 6.6.1", "in_general": "The crystal is relaxed with density functional theory in VASP, a plane-wave PAW code, using vdW-DF3-opt2, a nonlocal van der Waals functional, with spin. DFT starts from a learned potential's guess (PET-MAD or PET-OMat) where that lies near the starting structure, and from the starting structure too where the guess goes far. A few collinear magnetic orders are tried wherever a moment survives, and the relaxation keeps the starting symmetry unless such an order lowers it. All this is at 0 K, for perfectly ordered crystals, without zero-point energy, spin–orbit coupling or a Hubbard U. VASP gives the energies, forces and stresses, and our own optimiser moves the atoms and the cell, with the stress corrected for the finite cutoff."}, "structure": {"cell": {"a": 4.414}, "sites": [["Co", "4a", 0.1049, 0.1049, 0.1049], ["Si", "4a", 0.4071, 0.4071, 0.4071]], "relaxed_in": "vdW-DF3-opt2", "starting_structure": "a measured one from the Crystallography Open Database", "before_relaxation": {"space_group": "P2_13", "cell": {"a": 4.438}, "sites": [["Co", "4a", 0.11, 0.11, 0.11], ["Si", "4a", 0.407, 0.407, 0.407]]}}, "values": {"volume_Å3_per_atom": 10.75, "density_g_per_cm3": 6.72, "formation_energy_eV_per_atom": -0.607, "band_gap_eV": 0.0, "magnetic_order": "none"}, "measured": ["Measured at an unlisted temperature: a = 4.438 Å (Boren, Arkiv foer Kemi, Mineralogi och Geologi, A 11, 1, 1933; COD 1010036). Cells that old were often given in kX units, and so may be 0.2% too short. The relaxed volume is 1.6% smaller. In the measured cell, the relaxed fractional coordinates put every atom within 0.04 Å of its measured place."], "notes_on_the_results": {"notes": ["Relaxed CoSi: space group P2_13, 8 atoms in the primitive cell, 10.75 Å³ per atom, 6.72 g/cm³", "Neighbours: Co has 7 Si (1 at 2.31, 3 at 2.32 and 3 at 2.42 Å) and 6 Co at 2.71 Å. Si has 7 Co (1 at 2.31, 3 at 2.32 and 3 at 2.42 Å) and 6 Si at 2.73 Å.", "Formation energy: −0.607 eV per atom, from ferromagnetic hcp Co (space group P6_3/mmc) and Si (space group Fd-3m).", "Magnetism: no moments. No lower state came from starting with parallel or opposed spins.", "Band gap (vdW-DF3-opt2): none, as the valence and conduction bands overlap, by at least 0.22 eV. The density of states at the Fermi level, averaged over about 0.1 eV, is 0.17 per eV per atom."]}, "run_times": {"this_calculation": ["The learned potential PET-OMat, first guess at the structure, which DFT may not use (8 atoms): 12 s on 4 vCPUs (AMD EPYC).", "VASP, vdW-DF3-opt2 single point, 7 runs (8 atoms): from 17 s (250 k-points, light settings) to 54 s (250 k-points, spin-polarised, light settings) on 16 vCPUs, summing to 4.0 min.", "VASP, vdW-DF3-opt2 single point, 4 runs (16 atoms, spin-polarised, light settings): from 2.8 min (5×5×5 k-mesh) to 3.9 min (216 k-points) on 32 vCPUs, summing to 14 min.", "The learned potential PET-OMat, finite-difference Hessian to precondition DFT's relaxation (8 atoms): 10 s on 4 vCPUs (AMD EPYC).", "VASP, vdW-DF3-opt2 relaxation (8 atoms, 250 k-points, 3 steps): 77 s on 16 vCPUs (Intel Xeon).", "VASP, vdW-DF3-opt2 single point with band energies (8 atoms, 500 k-points, bands at 351 k-points): 2.6 min on 16 vCPUs (Intel Xeon).", "Together these used 9.5 vCPU-hours."]}}